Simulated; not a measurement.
{"formula": "AsO2", "space_group": "P-1", "property": "phonon spectrum", "method": {"name": "harmonic phonons by finite displacements in r²SCAN+rVV10", "program": "The DFT code for the forces and phonopy 4.13 for the dynamical matrices, with our own scripts for the force constants, their interpolation and the sums", "known_error": "In our tests of r²SCAN on insulators without moments, the highest optical frequency at Γ, without any longitudinal shift, was typically 1.3% from the measured one (91 crystals) and the entropy at 298 K 1.2% (62), with nine in ten within about 6 and 4%, but one soft polar mode was 30% too low. Those tests had phonopy's usual interpolation, and not this one, which hasn't been tested against measurement. It's least sure for the softest sound waves, which it can make too stiff or too soft, and so for the displacements, above all in layers, chains or molecules."}, "notes": ["The force constants are from frozen waves at 8 distinct wavevectors, on a superlattice that is at least 9 Å across.", "The LO–TO splitting is from Born charges and ε∞ found by perturbation theory with r²SCAN.", "The optical frequencies at Γ are without the shift of the longitudinal modes.", "The sums over the modes are given whether or not the crystal survives to each temperature, and leave out anharmonicity and thermal expansion.", "An instability between the calculated wavevectors could be missed, as could a weak one to a uniform strain.", "The Debye temperature is that of a Debye spectrum with the same mean frequency, and can lie far from the usual one, which rests on the sound waves.", "Wavevectors q are in the reciprocal axes of the conventional cell.", "The remaining notes are on the crystal's structure and ground state.", "The gap in r²SCAN+rVV10 is typically 20 to 30% too narrow, by our tests."], "caution": "Some of these results are doubtful; see the notes after them.", "structure": {"cell": {"a": 4.576, "b": 5.584, "c": 6.851, "alpha": 107.8, "beta": 105.63, "gamma": 94.79}, "sites": [["As", "2i", 0.0489, 0.1506, 0.2959], ["As", "2i", 0.4511, 0.507, 0.7943], ["O", "2i", 0.1939, 0.4294, 0.2391], ["O", "2i", 0.2454, 0.2274, 0.5808], ["O", "2i", 0.2846, 0.7229, 0.6703], ["O", "2i", 0.4291, 0.702, 0.0469]], "relaxed_in": "r²SCAN+rVV10", "starting_structure": "a calculated one from the Alexandria database"}, "values": {"has_imaginary_modes": false, "highest_frequency_cm-1": 889, "optical_frequencies_at_gamma_cm-1": [88, 119, 151, 157, 188, 200, 225, 227, 243, 256, 275, 291, 295, 311, 360, 371, 409, 447, 474, 504, 526, 537, 546, 573, 593, 672, 706, 709, 729, 771, 782, 828, 857], "highest_longitudinal_frequency_at_gamma_cm-1": 889, "frequencies_at_zone_boundary_cm-1": {"q = (0, 1/2, 0)": [35, 53, 64, 73, 116, 148, 165, 195, 202, 220, 229, 246, 252, 277, 291, 295, 310, 368, 376, 404, 472, 476, 500, 528, 543, 546, 574, 599, 698, 702, 711, 726, 771, 787, 871, 872], "q = (0, 0, 1/2)": [44, 69, 74, 80, 124, 152, 172, 188, 190, 216, 220, 227, 237, 283, 313, 320, 328, 334, 387, 404, 466, 467, 498, 532, 557, 571, 591, 606, 667, 718, 728, 752, 761, 834, 844, 846], "q = (1/2, 1/2, 0)": [52, 66, 95, 115, 137, 161, 178, 180, 191, 199, 214, 243, 260, 265, 291, 297, 310, 350, 369, 396, 464, 471, 529, 544, 550, 560, 601, 612, 646, 713, 717, 767, 813, 813, 818, 854], "q = (0, 1/2, 1/2)": [53, 65, 83, 85, 124, 172, 180, 189, 194, 211, 216, 232, 238, 285, 294, 310, 327, 333, 385, 409, 472, 476, 495, 520, 555, 578, 609, 630, 676, 701, 716, 734, 761, 800, 849, 872], "q = (1/2, 0, 0)": [64, 81, 90, 99, 144, 171, 180, 182, 191, 200, 216, 244, 257, 269, 292, 299, 308, 351, 383, 399, 470, 477, 522, 532, 544, 546, 594, 609, 654, 709, 709, 767, 799, 818, 856, 857], "q = (1/2, 0, 1/2)": [67, 81, 82, 116, 130, 147, 158, 190, 206, 219, 220, 251, 266, 269, 292, 295, 306, 346, 379, 405, 445, 480, 511, 535, 548, 551, 579, 588, 672, 708, 723, 766, 804, 830, 834, 854], "q = (1/2, 1/2, 1/2)": [69, 86, 90, 116, 130, 139, 146, 189, 205, 210, 222, 254, 260, 271, 286, 298, 302, 349, 372, 401, 441, 470, 524, 539, 550, 562, 578, 592, 682, 706, 726, 767, 800, 829, 829, 838]}, "dispersion_cm-1": {"(ζ, 0, 0)": {"ζ = 0": [0, 0, 0, 88, 119, 151, 157, 188, 200, 227, 232, 255, 256, 280, 291, 297, 316, 360, 395, 409, 449, 474, 512, 526, 537, 546, 573, 615, 674, 706, 729, 770, 771, 816, 857, 868], "ζ = 1/4*": [33, 54, 84, 93, 129, 156, 166, 196, 197, 206, 227, 247, 253, 272, 293, 305, 317, 348, 391, 404, 459, 477, 513, 529, 543, 549, 583, 609, 664, 706, 718, 769, 785, 818, 857, 863], "ζ = 1/2": [64, 81, 90, 99, 144, 171, 180, 182, 191, 200, 216, 244, 257, 269, 292, 299, 308, 351, 383, 399, 470, 477, 522, 532, 544, 546, 594, 609, 654, 709, 709, 767, 799, 818, 856, 857]}, "(0, ζ, 0)": {"ζ = 0": [0, 0, 0, 88, 119, 151, 157, 188, 200, 226, 227, 246, 256, 276, 291, 298, 314, 360, 374, 409, 471, 474, 505, 526, 537, 553, 573, 596, 704, 706, 710, 729, 771, 787, 857, 879], "ζ = 1/4*": [22, 32, 46, 83, 118, 150, 160, 191, 203, 223, 228, 246, 254, 276, 291, 297, 312, 364, 375, 406, 472, 475, 502, 527, 540, 550, 574, 598, 701, 704, 710, 728, 771, 787, 862, 877], "ζ = 1/2": [35, 53, 64, 73, 116, 148, 165, 195, 202, 220, 229, 246, 252, 277, 291, 295, 310, 368, 376, 404, 472, 476, 500, 528, 543, 546, 574, 599, 698, 702, 711, 726, 771, 787, 871, 872]}, "(0, 0, ζ)": {"ζ = 0": [0, 0, 0, 88, 119, 151, 157, 190, 200, 227, 228, 245, 256, 287, 291, 296, 320, 360, 382, 409, 460, 474, 507, 526, 537, 565, 573, 607, 706, 708, 729, 748, 771, 828, 835, 857], "ζ = 1/4*": [25, 40, 70, 88, 111, 149, 166, 188, 197, 219, 225, 238, 251, 276, 302, 314, 322, 349, 385, 406, 462, 472, 501, 530, 551, 567, 576, 607, 686, 717, 728, 750, 765, 831, 838, 853], "ζ = 1/2": [44, 69, 74, 80, 124, 152, 172, 188, 190, 216, 220, 227, 237, 283, 313, 320, 328, 334, 387, 404, 466, 467, 498, 532, 557, 571, 591, 606, 667, 718, 728, 752, 761, 834, 844, 846]}}, "density_of_states": {"bin_width_cm-1": 50, "percent_of_modes": [2, 8, 5, 10, 9, 9, 7, 5, 3, 5, 7, 7, 2, 3, 6, 5, 5, 3]}, "mean_frequency_cm-1": 411, "mean_frequency_by_element_cm-1": {"As": 276, "O": 479}, "debye_temperature_of_the_mean_frequency_K": 789, "widest_gap_cm-1": 27, "branch_groups": [{"branches": 20, "range_cm-1": [0, 414], "kinetic_energy_percent": {"O": 51, "As": 49}}, {"branches": 2, "range_cm-1": [441, 482], "kinetic_energy_percent": {"O": 80, "As": 20}}, {"branches": 14, "range_cm-1": [495, 889], "kinetic_energy_percent": {"O": 86, "As": 14}}], "zero_point_energy_meV_per_atom": 76.5, "vibrational_free_energy_meV_per_atom": {"50 K": 76, "100 K": 75, "200 K": 66, "298 K": 50, "600 K": -31, "1000 K": -192}, "vibrational_entropy_J_per_K_mol_atoms": {"50 K": 1.6, "100 K": 4.9, "200 K": 11.9, "298 K": 18.2, "600 K": 32.5, "1000 K": 44.4}, "isochoric_heat_capacity_J_per_K_mol_atoms": {"50 K": 2.9, "100 K": 7.1, "200 K": 13.6, "298 K": 17.7, "600 K": 22.5, "1000 K": 24.0}, "isochoric_specific_heat_at_298_K_J_per_g_K": 0.497, "mean_on_site_force_constant_N_per_m": {"As": 500, "O": 270}, "rms_displacement_along_one_axis_at_298_K_Å": {"As": 0.092, "O": 0.108}, "rms_displacement_along_one_axis_at_0_K_Å": {"As": 0.038, "O": 0.059}, "rms_displacement_by_axis_at_298_K_Å": {"As": {"a": 0.091, "b": 0.104, "c": 0.078}, "O": {"a": 0.11, "b": 0.113, "c": 0.095}}}, "ground_state": {"method": "r²SCAN+rVV10", "program": "dft", "energy_above_hull_meV_per_atom": 21, "magnetic_order": "none"}, "notes_on_the_results": {"notes": ["For the interpolation, each force constant, apart from the dipoles' part, which is summed by Ewald's method, is shared among its pair's periodic images, with weights that fall as the seventh power of their distance, and the shares are then adjusted to meet Born and Huang's conditions of rotational invariance and zero stress. That leaves the modes at the superlattice's own wavevectors as they were calculated.", "The zone's boundary is listed only where a wave doubles the cell. The softest mode there has 71% of its kinetic energy on As and 29% on O, and moves the atoms mostly along a.", "The displacements are rough, since they rest on long waves that slide layers, chains or molecules past one another.", "The dispersion's lines are in the reciprocal axes of the conventional cell, and run from Γ up to the wave that doubles the primitive cell. A point with * is interpolated, which is least sure for the lowest branches, and can make a real mode imaginary, or an imaginary one real. At ζ = 0 the longitudinal modes have their shift for that direction. On a superlattice under 10 Å across, a low mode with * can be off by half or more, as one was in our test of HfVGe.", "The remaining notes are on the crystal's structure and ground state.", "The crystal lies 21 meV per atom above another structure of this formula, a measured one (COD 9007637) in space group Pnma."]}, "run_times": {"this_property": ["r²SCAN+rVV10 single point, 37 runs (12 atoms, 96 k-points): 16 to 22 s each on 4 vCPUs (Intel Xeon), summing to 12 min.", "r²SCAN+rVV10 single point, 126 runs (24 atoms, 48 k-points): 6 to 33 s each on 16 vCPUs, summing to 27 min.", "r²SCAN DFPT permittivity and Born charges with their ground state (12 atoms, 60 k-points, further k-points of its own for the field's response): 17 s on 16 vCPUs (Intel Xeon).", "phonopy, phonon spectrum and thermal properties from given force constants (12 atoms): 7 s on 4 vCPUs (AMD EPYC).", "phonopy, phonon spectrum and thermal properties from given force constants (12 atoms): 55 s on 1 vCPU (Intel Xeon).", "phonopy, phonon density of states from given force constants (12 atoms): 21 s on 1 vCPU (Intel Xeon).", "phonopy, phonon dispersion from given force constants (12 atoms): 1 s on 1 vCPU (Intel Xeon).", "Together these used 8.0 vCPU-hours."]}}